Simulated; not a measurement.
{"formula": "Sr3Ti2O5F4", "space_group": "I4/mmm", "property": "surface energy and band edges", "of": {"face": "(1 0 0)", "termination": "Sr3Ti2O5F4, with Sr3Ti2O5F4 at 1.95 Å beneath it as cut"}, "method": {"name": "r²SCAN on a slab, with HSE06 for the band edges that are marked so", "program": "dft", "known_error": "In our tests on ten faces, ionisation energies were on average 0.4 eV off in HSE06 and 0.8 in r²SCAN, and up to 1.1 and 1.7 too low (MgO), and seven faces' affinities 0.3 and 0.4 eV off on average, and up to 0.9 and 1.2; the surface energy is untested."}, "notes": ["The band edges are the crystal's own, and leave out the face's states in the gap.", "The cut breaks 13.3 Sr–F (2.45 to 2.78 Å), 13.3 Sr–O (2.75 to 3.05 Å) and 4.4 Ti–O (1.94 Å) bonds per nm², for the two new faces together.", "The slab is bare and stoichiometric. A learned potential (PET-OMat) chose its cut and starting positions, from which r²SCAN relaxed it, with its middle held. A reconstruction may have been missed.", "The remaining notes are on the crystal's structure and ground state.", "The gap in r²SCAN is typically 20 to 30% too narrow, by our tests."], "caution": "Some of these results are doubtful; see the notes after them.", "structure": {"cell": {"a": 3.889, "c": 23.202}, "sites": [["Sr", "2a", 0, 0, 0], ["Sr", "4e", 0, 0, 0.186], ["Ti", "4e", 0, 0, 0.4174], ["O", "2b", 0, 0, 0.5], ["O", "8g", 0, 0.5, 0.0845], ["F", "4d", 0, 0.5, 0.25], ["F", "4e", 0, 0, 0.3329]], "relaxed_in": "r²SCAN", "starting_structure": "a calculated one from the Open Quantum Materials Database", "slab": {"atoms": 126, "thickness_A": 17.5, "surface_cell": {"a": 3.89, "b": 23.2, "gamma": 90.0}}}, "values": {"surface_energy_J_per_m2": 0.86, "ionisation_energy_eV": 5.34, "electron_affinity_eV": 3.32, "ionisation_energy_hse06_eV": 6.01, "electron_affinity_hse06_eV": 2.93, "gap_at_face_eV": 1.83, "filled_surface_states_above_valence_top_eV": 0.2, "tensile_surface_stress_averaged_over_directions_N_per_m": 0.7, "outer_atoms_move_out_from_slab_middle_A": {"Sr": -0.12, "O": -0.01, "F": {"least": -0.06, "greatest": 0.43}, "Ti": -0.17}}, "ground_state": {"method": "r²SCAN", "program": "dft", "energy_above_hull_meV_per_atom": 53, "magnetic_order": "none"}, "notes_on_the_results": {"notes": ["The surface stress isn't converged with thickness: a thinner slab gives 1.2 N/m."]}, "run_times": {"this_property": ["The learned potential PET-OMat, first guess at the structure, which DFT may not use (14 atoms): 10 s on 4 vCPUs (AMD EPYC).", "The learned potential PET-OMat, screening and relaxations of candidate slabs, 4 runs (at most 128 atoms): from 49 s (1 face) to 9.5 min (13 faces) on 16 vCPUs (AMD EPYC), summing to 14 min.", "r²SCAN relaxation in a fixed cell, 9 runs (cell with vacuum): from 10 s (28 atoms, 25 k-points, 2 steps) to 2.2 min (140 atoms, 6 k-points, 8 steps) on 16 vCPUs (AMD EPYC), summing to 7.8 min.", "r²SCAN relaxation in a fixed cell (14 atoms, 25 k-points, cell with vacuum, 4 steps): 17 s on 4 vCPUs (AMD EPYC).", "r²SCAN single point, 10 runs (cell with vacuum): from 20 s (84 atoms, 4 k-points) to 92 s (140 atoms, 6 k-points) on 16 vCPUs (AMD EPYC), summing to 6.5 min.", "r²SCAN single point, 12 runs: from 10 s (14 atoms, 16 k-points, cell with vacuum) to 59 s (42 atoms, 8 k-points, cell with vacuum) on 4 vCPUs (AMD EPYC), summing to 4.9 min.", "r²SCAN single point with band energies, 5 runs (cell with vacuum): from 17 s (28 atoms, 36 k-points, bands at 23 k-points) to 1.8 min (140 atoms, 6 k-points, bands at 17 k-points) on 16 vCPUs (AMD EPYC), summing to 5.9 min.", "r²SCAN single point with band energies (14 atoms, 49 k-points, bands at 1 k-point): 8 s on 4 vCPUs (AMD EPYC).", "HSE06 single point with band energies (14 atoms, 49 k-points, bands at 2 k-points): 9 s on 16 vCPUs (AMD EPYC).", "HSE06 single point, 5 runs (cell with vacuum): from 15 s (14 atoms, 16 k-points) to 2.6 min (84 atoms, 4 k-points) on 16 vCPUs (AMD EPYC), summing to 6.8 min.", "Together these used 11 vCPU-hours.", "These runs were for 5 cuts of its faces together."]}}